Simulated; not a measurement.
{"formula": "CaAuIn", "space_group": "P-6m2", "property": "optical response and colour of a metal", "method": {"name": "r²SCAN", "program": "dft", "known_error": "In our tests on 21 metals, its reflectance near 633 nm missed the measured one by 4 percentage points in the median, but by 19 to 28 in copper, TiN and AuAl₂, and in an earlier test by 38 in VN."}, "notes": ["The spectrum is that of independent particles, without local fields or spin–orbit coupling. The free electrons' damping isn't calculated, but taken as 0.1 eV. The transitions between bands are smeared by 0.1 eV, and their lifetimes, which would smooth peaks and dips, are left out.", "A reflectance is a flat surface's at normal incidence, and the colour is that of its mirror reflection in daylight. They and ε are means over polarisations. The film is free-standing and has that mean ε, and the sunlight is AM1.5G. The sphere is far smaller than the wavelength, and a value for a range is a mean over photon energy.", "r²SCAN puts the filled d bands of Au too high, so any transitions from them begin too low, in a true metal by some tenths of an eV.", "The lowest plasmon is taken as the first energy at which ε₁ rises through zero with an ε₂ under 2, or under 5 if that zero is sharp. The strongest peak of energy loss can lie far higher."], "values": {"unscreened_plasma_energy_of_free_electrons_eV": 5.47, "least_unscreened_plasma_energy_over_polarisations_eV": 5.23, "polarisation_of_plasmon_and_onset": "along c", "lowest_plasmon_eV": 2.08, "interband_onset_eV": null, "width_of_clear_window_above_plasmon_eV": 0.0, "reflectance_percent": {"450 nm": 56, "550 nm": 54, "633 nm": 72, "650 nm": 75}, "permittivity_at_633_nm": {"ε1": -15, "ε2": 13}, "interband_ε2": {"0.5 eV": 22, "0.75 eV": 13, "1 eV": 12, "1.25 eV": 24, "1.5 eV": 24, "2 eV": 11, "3 eV": 8.0, "5 eV": 6.7}, "plasmonic_quality_−ε1/ε2_at_633_nm": 1.1, "colour_CIELAB": {"L*": 80, "a*": 7, "b*": 1, "C*": 7}, "sunlight_absorbed_by_an_opaque_piece_percent": 34, "daylight_through_a_10_nm_film_percent": 38, "width_of_hyperbolic_range_eV": 0.0, "absorption_of_a_small_sphere_in_water_um2_per_um3": {"400 to 700 nm": 29, "700 to 1350 nm": 4.8}, "mean_interband_ε2_from_800_to_2500_nm": 19}, "structure": {"cell": {"a": 4.785, "c": 3.666}, "sites": [["Ca", "1a", 0, 0, 0], ["Au", "1d", "1/3", "2/3", 0.5], ["In", "1f", "2/3", "1/3", 0.5]], "relaxed_in": "r²SCAN", "starting_structure": "a calculated one from the Alexandria database"}, "ground_state": {"method": "r²SCAN", "program": "dft", "energy_above_hull_meV_per_atom": 49, "magnetic_order": "none"}, "notes_on_the_results": {"notes": ["The free electrons' plasma energy is 5.47 eV (5.2 across c and 5.9 along c). The plasmon is given for light polarised along c, where the crystal conducts best. With the transitions between bands, the lowest plasmon lies at 2.08 eV, where that polarisation's ε₁ rises through zero and ε₂, with the free electrons' part, is 1.6. By axis, the lowest plasmons are: 3.46 eV (a zero at 0.96 eV is too damped) across c and 2.08 eV along c.", "Up to 8 eV, the mean ε₂ of the transitions between bands has local peaks of 27 at 1.7 eV, 8.2 at 3.0 eV and 8.8 at 4.2 eV. For light polarised along c, the ε₂ of the transitions between bands is already over 1 at 0.3 eV, the lowest energy that is looked at, so no onset is given. It is over 1 at the plasmon, so no clear window, in which it would stay under 1, opens there.", "At 633 nm, by axis, ε is −21 + 19i across c and −2.5 + 1.5i along c. Depending on the polarisation, it reflects 77% across c and 63% along c, a contrast of 15 points by the unrounded values.", "Between 0.5 and 5 eV, a small sphere of it in water absorbs with its most prominent peak at 3.20 eV, where its cross-section for each volume is 79 μm² per μm³ and ε is −2.7 + 3.1i for the polarisation that absorbs most. The sphere's plasmon needs ε₁ near −3.5 and a small ε₂.", "From 2.09 eV to 3.06 eV, ε₁ is negative for one polarisation and positive for another, and that is the widest of several such stretches. But to count as hyperbolic it has to be larger in size than ε₂ in both, and no such range is 0.05 eV wide. Within that stretch it comes nearest at 2.80 eV, where ε is −6.7 + 5.0i across c and 6.7 + 7.6i along c.", "The remaining notes are on the crystal's structure and ground state.", "The crystal lies 49 meV per atom above another structure of this formula, a measured one (COD 1510059) in space group Pnma."]}, "run_times": {"this_property": ["r²SCAN single point with independent-particle optics (3 atoms, 972 k-points, 48 bands, k·p interpolation between the k-points): 61 s on 4 vCPUs (Intel Xeon)."]}}